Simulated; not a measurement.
{"step": "SiHN(CH3)2* → SiN(CH3)2* + H*", "face": "W(110)", "about": "Part of a network of reactions for the thermal atomic layer deposition of W on itself. The slab was cut from the crystal at rev-vdW-DF2's lattice (a = 3.172 Å), and is 6.7 Å thick, with its lowest 50% of atoms held. In rev-vdW-DF2's tests of this slab with Cl, CO and an adatom, a finer k-mesh than the energies' moved an energy of adsorption by up to 0.04 eV (2.1%), a wider cell (where the site was the same) by 0.010 eV (0.5%), and more held layers by 0.02 eV (0.8%), where the percentages are of those energies' mean size.", "method": "Plane-wave PAW DFT in our DFT code. rev-vdW-DF2 made the structures and vibrations, from starts that learned potentials proposed, and r²SCAN+rVV10, optB88-vdW and RPBE are single points on those structures. optB88-vdW is close kin to rev-vdW-DF2, so their agreement shows little, and RPBE has no dispersion, so it binds large fragments too weakly. A star marks what is adsorbed. Each fragment is alone in its cell on a clean face, where a film that grows is crowded and rough. Energies are electronic, with no zero-point energy unless they say so. The slab is W64, with its lowest 32 atoms held, in a cell of 1.14 nm² by 25 Å, with a dipole correction. Its k-mesh is 3×3 for structures and 3×3 for energies, which are extrapolated from a Gaussian smearing of 0.2 eV. Each energy had a search for lower electronic states. rev-vdW-DF2's also tested for a magnet, and the other methods have spin only where it found one. Wavenumbers are with the slab held still, so by the reduced mass the stretch of a bond to one of its atoms is too low, by up to about half where that atom is much the lighter. Reactants and products are each at their lowest found, and apart, from runs that aren't among those timed here. Atoms count as bonded within 1.22 times the sum of their covalent radii plus 0.1 Å, and hollows of different stacking aren't told apart.", "search": "The learned potential PET-MAD began 18 scans and 40 guesses with the bonds half made, and refined the lowest, which it also tried at 24 other places. Another learned potential climbed from 32 copies of the lowest tops. DFT tried 3 of the lowest paths, and a lower one may exist. Moves between sites and conformers are taken to be faster than the step. One calculator jumped between all these structures, which is the likely cause of any warning on its trajectory's energy.", "known_errors": ["Against 15 barriers of small molecules on Ru, Rh, Ir and NiAl, derived from measurements (three are those of functionals that match molecular beams, one of them RPBE), the mean absolute error was 0.41 eV (46% of the mean size) in rev-vdW-DF2, 0.50 (55%) in r²SCAN+rVV10, 0.35 (39%) in optB88-vdW and 0.16 (18%) in RPBE. On average rev-vdW-DF2 put the 7 from the gas 0.56 eV (77%) too low, the 5 splittings on the surface 0.29 eV (31%) too low and the 3 recombinations 0.28 eV (22%) too high. In rev-vdW-DF2, 29 differences between them of over 0.2 eV (0.87 on average) were 58% off, and 86% had the right sign. So rev-vdW-DF2 missed our pass mark (0.2 eV and 25%, with differences under 50% off and 85% right in sign). RPBE met it. Trends between faces are barely tested. No measured case had a halogen, a precursor or a large ligand, or was on Mo or a silicide.", "A random 162 steps were searched again on PET-MAD alone, about three times as hard and from another seed. In rev-vdW-DF2 its top was over 0.1 eV lower (about 14% of a typical barrier) in 24, and that much higher in 11. Only 10 of the lower ones were converged saddles that lead to the products, and those were at most 0.5 eV lower.", "As a test of the program alone, VASP made r²SCAN+rVV10 single points on the same structures for 1099 steps of smaller fragments without spin. Its barriers differed from our DFT code's by a mean 0.004 eV (0.6% of their mean size), and by at most 0.03."], "outcome": "The top is a saddle that was converged on DFT's forces, with a negative curvature along its mode. DFT relaxations from its two sides gave the structures before and after it. Those could stop at 0.05 eV/Å, so either may be a shelf and no true minimum.", "top_above_the_reactants_eV": {"rev-vdW-DF2": 0.05, "r²SCAN+rVV10": -0.02, "optB88-vdW": 0.04, "RPBE": -0.47, "range": "0.52 eV, 359% of their mean size (0.07 eV without RPBE)"}, "reaction_energy_eV": {"rev-vdW-DF2": -0.41, "r²SCAN+rVV10": -0.54, "optB88-vdW": -0.4, "RPBE": -0.93, "range": "0.53 eV, 93% of their mean size (0.14 eV without RPBE)", "signs": "agree"}, "rates": {"about": "By transition-state theory, at kT/h over the highest in free energy of the top and the two sides, with no tunnelling, diffusion or count of equivalent paths. Where two fragments meet, a constant is per site, and is to be multiplied by both coverages. The adsorbate's atoms vibrate harmonically on a rigid slab, with imaginary modes and those under 50 cm⁻¹ raised to that, which understates the entropy of what is loosely bound.", "°C": [200, 300, 400], "forward": "In every method its free energy only falls, so it's at the theory's ceiling of kT/h, about 1e13 per s.", "backward": {"rev-vdW-DF2_zero_point_change_to_the_top_eV": -0.04, "rev-vdW-DF2_prefactor_over_the_top_at_300_°C_per_s": "9.0e+12", "log10_rate_constant_per_s": {"rev-vdW-DF2": [6.8, 7.6, 8.2], "r²SCAN+rVV10": [5.3, 6.4, 7.2], "optB88-vdW": [6.8, 7.6, 8.2], "RPBE": [1.1, 2.9, 4.2], "range": [5.7, 4.7, 4.0], "range_without_RPBE": [1.5, 1.2, 1.0]}}}, "in_rev-vdW-DF2": {"apart": {"SiHN(CH3)2*": "N to 1 W; Si to 3 W; H to 1 W", "SiN(CH3)2*": "Si to 4 W", "H*": "H to 3 W"}, "along_the_path": {"before": {"eV_against_the_top_on_the_structures_mesh": -0.03, "parting_Si10–H11_Å": 1.73, "bonded": "Si to 4 W; H to 1 W"}, "top": {"eV_against_the_top_on_the_structures_mesh": 0.0, "parting_Si10–H11_Å": 1.95, "bonded": "Si to 4 W; H to 1 W"}, "after": {"eV_against_the_top_on_the_structures_mesh": -0.42, "parting_Si10–H11_Å": 3.37, "bonded": "Si to 4 W; H to 3 W"}}, "at_the_top": {"bonds_to_the_slab_Å": {"Si10–W(s)": [2.46, 2.46, 2.77, 2.99], "H11–W(s)": [1.81]}, "own_bonds_Å": {"C1–N5": 1.46, "N5–C6": 1.46, "N5–Si10": 1.71}, "bader_charge_e": -0.33, "bader_charges_e": {"C1": 0.35, "N5": -1.46, "C6": 0.35, "Si10": 0.75}, "work_function_eV": {"clean": 5.02, "with_it": 4.33}, "d_band_centre_of_the_bonded_atoms_when_clean_eV": 0.0, "largest_move_of_a_slab_atom_Å": 0.08, "wavenumbers_cm-1": "418i 40 52 73 103 172 193 200 207 265 344 382 414 694 981 1052 1075 1122 1162 1274 1396 1419 1423 1433 1444 1467 1671 2893 2897 2933 2941 3006 3017", "structure_Å": "C1 0.00 0.00 4.37; H2 0.63 0.63 3.73; H3 0.66 -0.57 5.05; H4 -0.64 0.66 4.98; N5 -0.81 -0.90 3.56; C6 -1.64 -1.82 4.33; H7 -2.19 -2.49 3.65; H8 -2.36 -1.27 4.95; H9 -1.02 -2.45 5.00; Si10 -0.78 -0.96 1.85; H11 -0.44 0.96 1.70; W(s) -2.74 0.39 0.03; W(s) -1.83 -2.22 0.02; W(s) 0.08 0.47 0.04; W(s) 0.96 -2.17 0.07"}}, "notes": ["In RPBE the top lies below the reactants or the products, so the barrier is only the rise to the higher of those."], "run_times": ["a search for a fragment's poses with the learned potential PET-MAD (75 atoms): 292 s on 16 vCPUs (Intel Xeon).", "a search for a step's saddles with the learned potential PET-MAD (75 atoms): 1,210 s on 16 vCPUs (Intel Xeon).", "rev-vdW-DF2 search for a saddle and its ends in our DFT code, with the learned potential PET-MAD choosing the steps (75 atoms): 1,341 s on 16 vCPUs (AMD EPYC).", "rev-vdW-DF2 relaxation of a slab in our DFT code (64 atoms): 78 s on 16 vCPUs (Intel Xeon).", "rev-vdW-DF2 single point on a slab in our DFT code, with a search for lower electronic states, 3 runs (64 to 75 atoms): 122 to 362 s each on 16 vCPUs (AMD EPYC, Intel Xeon).", "r²SCAN+rVV10 single point on a slab in our DFT code, with a search for lower electronic states, 2 runs (64 to 75 atoms): 142 to 151 s each on 16 vCPUs (AMD EPYC).", "optB88-vdW single point on a slab in our DFT code, with a search for lower electronic states, 2 runs (64 to 75 atoms): 45 to 80 s each on 16 vCPUs (AMD EPYC).", "RPBE single point on a slab in our DFT code, with a search for lower electronic states, 2 runs (64 to 75 atoms): 29 to 70 s each on 16 vCPUs (AMD EPYC).", "searches for saddles and their ends with a learned potential, and not DFT (75 atoms): 22 s on one shared H100.", "rev-vdW-DF2 force constants of an adsorbate by finite differences in our DFT code, 2 runs (75 atoms): 740 to 1,559 s each on 16 vCPUs (AMD EPYC)."]}